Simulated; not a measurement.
{"formula": "Ti5GeSb3", "space_group": "P6_3/mcm", "property": "electric field gradients and quadrupole couplings", "method": {"name": "r²SCAN", "program": "dft", "known_error": "In our tests on 74 crystals, 83 quadrupole couplings of various elements lay typically 10% from the measured ones, and within 25% four times in five, though small ones can be far off."}, "notes": ["The gradients are for atoms at rest. Vzz is the tensor's principal value of largest size. A coupling is the size of eQVzz/h, for the isotope's tabulated quadrupole moment Q (Stone, IAEA, INDC(NDS)-0833, 2021). A site's number counts its element's sites in the structure's order.", "Spin–orbit coupling is left out, which can move the gradients at and beside Sb. In our tests it moved some heavy elements' by next to nothing, and Bi's in Bi₂Se₃ by over half."], "caution": "Some of these results are doubtful; see the notes after them.", "values": {"sites": {"Ti1": {"Vzz_1e21_V_per_m2": -3.06, "asymmetry": 0.0, "isotope": "49Ti", "quadrupole_coupling_size_MHz": 18.3, "highest_NQR_line_MHz": 3.92}, "Ti2": {"Vzz_1e21_V_per_m2": -2.33, "asymmetry": 0.13, "isotope": "49Ti", "quadrupole_coupling_size_MHz": 13.9, "highest_NQR_line_MHz": 2.98}, "Ge": {"Vzz_1e21_V_per_m2": 10.3, "asymmetry": 0.0, "isotope": "73Ge", "quadrupole_coupling_size_MHz": 48.8, "highest_NQR_line_MHz": 8.13}, "Sb": {"Vzz_1e21_V_per_m2": -8.41, "asymmetry": 0.96, "Vzz_axis": "at right angles to c", "isotope": "121Sb", "quadrupole_coupling_size_MHz": 110, "highest_NQR_line_MHz": 29.4}}}, "structure": {"cell": {"a": 8.216, "c": 5.517}, "sites": [["Ti", "4d", "1/3", "2/3", 0], ["Ti", "6g", 0.2655, 0, 0.25], ["Ge", "2b", 0, 0, 0], ["Sb", "6g", 0.6062, 0, 0.25]], "relaxed_in": "r²SCAN", "starting_structure": "a guess, made by putting other elements into another crystal's structure, and relaxing or resizing it with learned potentials"}, "ground_state": {"method": "r²SCAN", "program": "dft", "energy_above_hull_meV_per_atom": 0, "magnetic_order": "none"}, "notes_on_the_results": {"notes": ["By Löwdin's projections, Sb's p orbital along the axis of Vzz holds 1.32 electrons, and the two across it 1.21 each on average. These counts move charge from anions to cations, so they compare only between sites with like neighbours, and to about 0.03 electron. In our tests an imbalance of under 0.2 electron followed the gradient poorly.", "At Ti1, Ti2 and Ge, a coarser mesh of k-points may change the gradient by up to a quarter, or by 0.04 × 10²¹ V/m² where it is small.", "Where the asymmetry is near 1, Vzz's sign and axis say little."]}, "run_times": {"this_property": ["r²SCAN single point with electric field gradients (18 atoms, 768 k-points): 24 s on 16 vCPUs (Intel Xeon).", "r²SCAN single point with electric field gradients (18 atoms, 324 k-points): 40 s on 4 vCPUs (Intel Xeon).", "r²SCAN single point (18 atoms, 324 k-points): 60 s on 4 vCPUs (Intel Xeon).", "Together these used 13 vCPU-minutes."]}}